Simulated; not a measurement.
{"formula": "Ag3BiCd2O6", "space_group": "C2/m", "property": "point defect", "of": {"defect": "Cd on Ag's site", "site": ["Ag", "2a", 0, 0, 0]}, "method": {"name": "r²SCAN supercell at one k-point, searched from several starting structures in PBEsol, corrected for its size, and set against HSE06's band edges", "program": "VASP 6.6.1, with our DFT code for the band edges and the permittivity, and pydefect 0.10.1 for the correction", "known_error": "This sort of defect wasn't checked systematically, but donors' levels deeper than 0.1 eV were 0.4 eV from measured ones on average, and anion vacancies' 0.6 eV; formation energies were 0.5 eV off for Schottky and Frenkel pairs, nearly all in halides, and a like calculation of neutral oxygen vacancies was 0.8 eV off; those tests had no host whose gap r²SCAN closes."}, "notes": ["The values leave out spin–orbit coupling.", "The remaining notes are on the crystal's structure and ground state.", "r²SCAN puts Cu's and Ag's filled d levels too high, so such a compound's gap is typically 0.8 to 1.5 eV too narrow, and can close."], "caution": "Some of these results are doubtful; see the notes after them.", "structure": {"cell": {"a": 5.834, "b": 10.142, "c": 6.689, "beta": 107.87}, "sites": [["Ag", "2a", 0, 0, 0], ["Ag", "4g", 0, 0.3494, 0], ["Bi", "2d", 0, 0.5, 0.5], ["Cd", "4h", 0, 0.1669, 0.5], ["O", "4i", 0.1289, 0, 0.3252], ["O", "8j", 0.0926, 0.3454, 0.325]], "relaxed_in": "r²SCAN", "starting_structure": "a guess, made by putting other elements into another crystal's structure, and relaxing or resizing it with learned potentials"}, "values": {"stable_charges": null, "transition_levels": null, "formation_energy_with_fermi_level_at_valence_band_top_eV": null, "formation_energy_with_fermi_level_in_mid_gap_eV": null}, "ground_state": {"method": "r²SCAN", "program": "our DFT code", "energy_above_hull_meV_per_atom": 0, "magnetic_order": "none"}, "notes_on_the_results": {"notes": ["Charges from +1 to −1 were calculated, in a supercell of 48 atoms whose images lie 9.5 Å apart. There, at one mean-value k-point, away from Γ, VASP relaxed eight defect structures with PBEsol, and then, with r²SCAN, the best at each charge that the defect held. A relaxation stops, often at its first step in the second functional, once it is predicted to gain under 4 meV more in the first or 8 meV in the second, and that gain is counted. One that runs out of steps may have up to 50 meV left. The size correction (after Kumagai and Oba) uses a static permittivity of 7.0 to 9.0 by axis, from our DFT code's perturbation theory with r²SCAN. That functional gives this crystal next to no gap, so the permittivity is a rough one, from a coarse k-mesh that avoids the points of high symmetry, and with the response to a field in HSE06. Of two sites it is on the one that is lowest at a charge of +1, by 0.05 eV in PBEsol. Its other charges were started only there, and on another site its levels may differ.", "The band edges are HSE06's, by our DFT code, 0.8 eV apart. Aligned by the mean electrostatic potential, HSE06's valence-band top lies 0.64 eV below r²SCAN's, and its conduction-band bottom 0.17 eV above r²SCAN's, whose bands overlap by 0.05 eV with the supercell's settings. Since its bands meet or nearly do, r²SCAN's edges needn't be the same states as HSE06's, so whatever rests on them is rough. Unless it is said below, a deep level stays put while those edges move, so its depth changes by that edge's shift.", "The defect's levels aren't settled, since at every charge that was calculated some of the charge was in a band, and not on the defect.", "These further numbers aren't settled. A state at a charge of −1 isn't counted, since some of the charge is in a band. r²SCAN has only that state, and so no level. The formation energy in mid-gap is then 1.73 eV, under the conditions of growth that favour the defect most."]}, "run_times": {"this_property": ["Our DFT code, r²SCAN single point (12 atoms, 48 k-points): 8 s on 4 vCPUs (AMD EPYC).", "Our DFT code, HSE06 single point with band energies, 2 runs (12 atoms, 100 k-points, bands at 5 k-points): 2.2 to 2.4 min each on 16 vCPUs (AMD EPYC).", "Our DFT code, HSE06 single point (12 atoms, 100 k-points): 90 s on 16 vCPUs (AMD EPYC).", "Our DFT code, r²SCAN single point with band energies (12 atoms, 100 k-points, bands at 4 k-points): 13 s on 4 vCPUs (AMD EPYC).", "Our DFT code, r²SCAN DFPT permittivity and Born charges with their ground state (12 atoms, 45 k-points): 2.7 min on 16 vCPUs (AMD EPYC).", "Our DFT code, HSE06 DFPT permittivity and Born charges with their ground state (12 atoms, 45 k-points): 27 min on 16 vCPUs (AMD EPYC).", "Our DFT code, r²SCAN DFPT Γ-point phonons with their ground state (12 atoms, 45 k-points): 15 min on 16 vCPUs (AMD EPYC).", "pydefect, finite-size charge corrections, 7 runs: 2 to 3 s each on 4 vCPUs (AMD EPYC), summing to 20 s.", "Its runs, timed or not, include those on the perfect crystal, and any on an element, but not those behind its hull of competing phases."]}}